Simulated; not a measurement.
{"material": "amorphous La₀.₉Hf₀.₁O₀.₉₄N₀.₄ on Ge", "family": "amorphous insulators on silicon, germanium and other cubic channels", "design": {"channel": "Ge", "host": "La", "guest": "Hf", "share": 0.1, "nitrogen": 0.3}, "what": "one periodic stack of amorphous La₀.₉Hf₀.₁O₀.₉₄N₀.₄ and Ge(001), with two interfaces", "formula": "Hf5La44Ge88N24O56", "method": "A stack is periodic, with two abrupt interfaces on Ge(001), and has no native oxide, interlayer, hydrogen or fixed charge. The insulator has just enough extra anions to take the electrons of the faces' cut bonds. The insulator was melted and quenched between the faces by the learned potential PET-MAD, with every mass set to 25 u, under restraints that keep the channel whole, its back bonds free of anions, the anions apart and the film unpolarised. Then r²SCAN relaxed it for up to about eight steps at one k-point, with the channel's inner planes held, and lined up the two sides by the potentials at their atoms. The insulator's edges are medians over 6 cells of the glass alone, which PET-MAD quenched and r²SCAN relaxed. They are from PBE0 with 1/ε∞ of exact exchange, in one snapshot of PET-MAD's zero-point and 300 K vibrations. The channel's edges are HSE06's at r²SCAN's lattice, with the valence edge raised as spin–orbit coupling raises r²SCAN's. The code is our DFT code, but for the channel's lattice and spin–orbit shift and the glass's ε∞, which are VASP's.", "check_against_measurements": {"summary": "This method failed its check, against internal photoemission from one group on 12 channels and photoemission from seven groups on silicon. Between channels, a change in the insulator's conduction edge over the channel's valence edge was 0.68 eV off (root mean square), where 0.5 was allowed and predicting no change gives 0.70. A change of insulator was 0.69 eV off for electrons, against 0.64, and 0.87 for holes, against 0.92. Without silica, both were about twice as far off as predicting no change. Against internal photoemission, the conduction edges of insulators other than silica lay 0.5 eV too low on silicon, on average, and 0.5 eV too high on germanium. Barriers for holes were 0.7 eV too high on average, and Al₂O₃'s and HfO₂'s on silicon 0.9 to 2.3 eV too high. Nine of the alloy channels weren't compared, SiGe among them. The channel's gap, which the barrier for electrons subtracts, is unchecked, as are the density, the permittivity and the bonds.", "properties": {}}, "caveats": ["The potential feels no long-range field, and it sets where the ions near the interface end up, and so the interface's dipole. Melting eight pairs again in r²SCAN moved their mean barriers by up to 0.7 eV, and the standard errors leave that out.", "A stack has a gap if r²SCAN gives it over 0.3 eV at its one k-point. The others are averaged in, and the mean is unsound if they are the majority.", "By our own rule, a cell is partly crystallised if its cations' strongest Bragg peak is over half a perfect crystal's. Glassy ones have 0.15 to 0.4 of it, and some lie between.", "The hybrid's gaps of these glasses can miss those of real films by about 2 eV either way. Silica's is 9.9 eV against a measured 8.9 (Afanas'ev and Stesmans, 2000)."], "against_photoemission": "This very pair wasn't compared. In the check's Hf₂La₂O₇ on Ge, the insulator's conduction edge over the channel's valence edge is 0.71 eV above one group's measured value, and the barrier for holes is 0.65 eV below what follows from that group's gap of the insulator. Nitrogen moves the valence edge, and this design may miss by another amount.", "this_stack": {"electron_barrier_ev": null, "hole_barrier_ev": null, "r2scan_gap_at_one_k_point_ev": 0.036}, "mean_of_all_stacks": {"electron_barrier_ev": null, "hole_barrier_ev": null, "percent_with_a_gap": 40.0}, "partly_crystallised": false, "strongest_bragg_peak_of_the_cations": 0.256, "mean_atom_of_the_channel_faces": {"bonds_to_insulator_anions": 1.75, "bonds_to_insulator_cations": 0.0, "bonds_along_the_face": 0.125, "share_with_under_four_bonds": 0.188}, "largest_force_left_ev_angstrom": 0.436, "quench_ps": 13.8, "structure_from_learned_potential": {"lattice_angstrom": [[11.361, 0.0, 0.0], [0.0, 11.361, 0.0], [0.0, 0.0, 34.247]], "sites_fractional": [["Ge", 0.019, 0.9536, 0.4266], ["Ge", 0.2703, 0.2645, 0.408], ["Ge", 0.994, 0.4669, 0.4142], ["Ge", 0.3104, 0.7844, 0.4138], ["Ge", 0.4613, 0.9607, 0.4072], ["Ge", 0.7623, 0.2558, 0.4188], ["Ge", 0.4652, 0.4786, 0.4243], ["Ge", 0.8104, 0.7468, 0.4233], ["Ge", 0.129, 0.3692, 0.3684], ["Ge", 0.3803, 0.1225, 0.3694], ["Ge", 0.1436, 0.8714, 0.3746], ["Ge", 0.3889, 0.6221, 0.3745], ["Ge", 0.6224, 0.3787, 0.3791], ["Ge", 0.8874, 0.1086, 0.3812], ["Ge", 0.6419, 0.8646, 0.3783], ["Ge", 0.8814, 0.6116, 0.3735], ["Ge", 0.9946, 0.2411, 0.3331], ["Ge", 0.2497, 0.0015, 0.3303], ["Ge", 0.0053, 0.7484, 0.3339], ["Ge", 0.2527, 0.5065, 0.332], ["Ge", 0.5079, 0.2545, 0.3327], ["Ge", 0.7536, 0.001, 0.3353], ["Ge", 0.5102, 0.7502, 0.333], ["Ge", 0.7452, 0.4966, 0.3332], ["Ge", 0.125, 0.125, 0.2903], ["Ge", 0.375, 0.375, 0.2903], ["Ge", 0.125, 0.625, 0.2903], ["Ge", 0.375, 0.875, 0.2903], ["Ge", 0.625, 0.125, 0.2903], ["Ge", 0.875, 0.375, 0.2903], ["Ge", 0.625, 0.625, 0.2903], ["Ge", 0.875, 0.875, 0.2903], ["Ge", 0.0, 0.0, 0.2488], ["Ge", 0.25, 0.25, 0.2488], ["Ge", 0.0, 0.5, 0.2488], ["Ge", 0.25, 0.75, 0.2488], ["Ge", 0.5, 0.0, 0.2488], ["Ge", 0.75, 0.25, 0.2488], ["Ge", 0.5, 0.5, 0.2488], ["Ge", 0.75, 0.75, 0.2488], ["Ge", 0.125, 0.375, 0.2073], ["Ge", 0.375, 0.125, 0.2073], ["Ge", 0.125, 0.875, 0.2073], ["Ge", 0.375, 0.625, 0.2073], ["Ge", 0.625, 0.375, 0.2073], ["Ge", 0.875, 0.125, 0.2073], ["Ge", 0.625, 0.875, 0.2073], ["Ge", 0.875, 0.625, 0.2073], ["Ge", 0.0, 0.25, 0.1659], ["Ge", 0.25, 0.0, 0.1659], ["Ge", 0.0, 0.75, 0.1659], ["Ge", 0.25, 0.5, 0.1659], ["Ge", 0.5, 0.25, 0.1659], ["Ge", 0.75, 0.0, 0.1659], ["Ge", 0.5, 0.75, 0.1659], ["Ge", 0.75, 0.5, 0.1659], ["Ge", 0.125, 0.125, 0.1244], ["Ge", 0.375, 0.375, 0.1244], ["Ge", 0.125, 0.625, 0.1244], ["Ge", 0.375, 0.875, 0.1244], ["Ge", 0.625, 0.125, 0.1244], ["Ge", 0.875, 0.375, 0.1244], ["Ge", 0.625, 0.625, 0.1244], ["Ge", 0.875, 0.875, 0.1244], ["Ge", 0.0028, 0.9974, 0.0843], ["Ge", 0.2428, 0.2635, 0.0831], ["Ge", 0.9958, 0.502, 0.0822], ["Ge", 0.2531, 0.7469, 0.0824], ["Ge", 0.5059, 0.9989, 0.0802], ["Ge", 0.7518, 0.2459, 0.0822], ["Ge", 0.4917, 0.5045, 0.0803], ["Ge", 0.7384, 0.759, 0.0818], ["Ge", 0.1265, 0.3935, 0.0378], ["Ge", 0.3752, 0.1375, 0.047], ["Ge", 0.1285, 0.8743, 0.0433], ["Ge", 0.3676, 0.6348, 0.0341], ["Ge", 0.6213, 0.3727, 0.0427], ["Ge", 0.8742, 0.1086, 0.0413], ["Ge", 0.6255, 0.876, 0.0309], ["Ge", 0.864, 0.631, 0.0437], ["Ge", 0.0299, 0.2201, 0.0072], ["Ge", 0.2446, 0.024, 0.0074], ["Ge", 0.9877, 0.7612, 0.0039], ["Ge", 0.1984, 0.5642, 0.9884], ["Ge", 0.4947, 0.2504, 0.0008], ["Ge", 0.8155, 0.9428, 0.9929], ["Ge", 0.5033, 0.7374, 0.9846], ["Ge", 0.7182, 0.5222, 0.0028], ["La", 0.7554, 0.0734, 0.5815], ["O", 0.0541, 0.5149, 0.4596], ["Hf", 0.0954, 0.2151, 0.7606], ["N", 0.0095, 0.0724, 0.7388], ["La", 0.1341, 0.8665, 0.6003], ["La", 0.8269, 0.7792, 0.5409], ["O", 0.9043, 0.3461, 0.7032], ["La", 0.5214, 0.7561, 0.8599], ["N", 0.1992, 0.2826, 0.7182], ["O", 0.45, 0.3376, 0.9606], ["O", 0.9704, 0.2581, 0.9592], ["La", 0.1791, 0.2021, 0.5923], ["N", 0.3052, 0.7431, 0.6115], ["O", 0.8114, 0.2449, 0.6277], ["N", 0.1398, 0.2122, 0.5228], ["La", 0.2678, 0.6849, 0.7939], ["O", 0.3349, 0.6332, 0.8624], ["N", 0.2942, 0.7384, 0.4639], ["N", 0.7594, 0.5181, 0.5413], ["O", 0.7388, 0.7896, 0.8742], ["O", 0.6087, 0.8999, 0.762], ["N", 0.5109, 0.5356, 0.4727], ["La", 0.8957, 0.3759, 0.5816], ["O", 0.0313, 0.7611, 0.5455], ["La", 0.4896, 0.1871, 0.906], ["O", 0.7246, 0.1144, 0.716], ["O", 0.8432, 0.8947, 0.6922], ["N", 0.6873, 0.9669, 0.5155], ["La", 0.5755, 0.4513, 0.8298], ["O", 0.5381, 0.2974, 0.6879], ["La", 0.501, 0.3586, 0.5355], ["La", 0.905, 0.1181, 0.6775], ["La", 0.8927, 0.4872, 0.7536], ["O", 0.0756, 0.0736, 0.639], ["O", 0.3953, 0.6071, 0.7416], ["O", 0.9021, 0.898, 0.8201], ["La", 0.7552, 0.6446, 0.9223], ["O", 0.7985, 0.4583, 0.9613], ["O", 0.4959, 0.0092, 0.4569], ["La", 0.4594, 0.0043, 0.792], ["O", 0.5814, 0.1491, 0.9734], ["N", 0.9467, 0.8148, 0.4367], ["O", 0.8847, 0.3643, 0.4359], ["O", 0.4027, 0.0255, 0.7281], ["La", 0.2021, 0.3778, 0.4891], ["La", 0.2473, 0.2932, 0.849], ["O", 0.6923, 0.4879, 0.7296], ["N", 0.434, 0.7633, 0.9362], ["O", 0.0113, 0.3386, 0.7917], ["O", 0.6434, 0.7465, 0.5818], ["O", 0.0719, 0.3099, 0.8839], ["O", 0.4366, 0.364, 0.8738], ["N", 0.7619, 0.5781, 0.631], ["O", 0.7253, 0.216, 0.8949], ["N", 0.7043, 0.2327, 0.467], ["La", 0.3338, 0.7137, 0.6789], ["O", 0.3528, 0.3285, 0.5787], ["O", 0.8065, 0.0149, 0.9466], ["O", 0.7636, 0.4004, 0.8069], ["N", 0.3507, 0.3745, 0.4364], ["La", 0.7159, 0.4059, 0.6653], ["N", 0.1304, 0.1142, 0.9877], ["O", 0.8909, 0.2036, 0.5482], ["Hf", 0.6463, 0.5648, 0.5838], ["La", 0.5713, 0.9858, 0.6926], ["La", 0.2239, 0.0597, 0.6913], ["La", 0.4562, 0.8679, 0.5854], ["La", 0.7646, 0.228, 0.9579], ["O", 0.1993, 0.1411, 0.8015], ["O", 0.8419, 0.6945, 0.7638], ["La", 0.764, 0.0004, 0.8716], ["O", 0.3214, 0.1501, 0.6427], ["La", 0.017, 0.7928, 0.719], ["O", 0.2434, 0.5595, 0.5232], ["O", 0.17, 0.849, 0.6756], ["N", 0.2226, 0.5078, 0.9392], ["N", 0.5086, 0.9749, 0.8799], ["O", 0.3846, 0.8366, 0.8103], ["N", 0.293, 0.1433, 0.8891], ["O", 0.5919, 0.4039, 0.6045], ["O", 0.6132, 0.1944, 0.5512], ["N", 0.7568, 0.6981, 0.4706], ["O", 0.9664, 0.0767, 0.8673], ["La", 0.7327, 0.4955, 0.4762], ["N", 0.6108, 0.6146, 0.976], ["La", 0.2651, 0.0588, 0.4987], ["La", 0.9663, 0.1636, 0.489], ["O", 0.605, 0.5672, 0.8876], ["La", 0.8852, 0.7039, 0.8306], ["Hf", 0.5981, 0.1185, 0.4965], ["O", 0.4564, 0.7921, 0.5231], ["La", 0.612, 0.6822, 0.745], ["N", 0.5851, 0.0134, 0.6241], ["Hf", 0.393, 0.6369, 0.5057], ["La", 0.8773, 0.2596, 0.8409], ["La", 0.8075, 0.9791, 0.7642], ["La", 0.2771, 0.5255, 0.5945], ["O", 0.0477, 0.589, 0.7181], ["O", 0.3331, 0.9948, 0.9659], ["N", 0.0736, 0.6631, 0.9718], ["N", 0.0915, 0.3967, 0.6079], ["La", 0.3857, 0.3926, 0.7201], ["O", 0.4671, 0.5623, 0.5571], ["O", 0.1792, 0.2078, 0.4457], ["La", 0.5909, 0.83, 0.4763], ["N", 0.7378, 0.1259, 0.8079], ["La", 0.4318, 0.5149, 0.925], ["La", 0.1655, 0.6936, 0.8984], ["La", 0.093, 0.7218, 0.4835], ["Hf", 0.3655, 0.9295, 0.9143], ["La", 0.741, 0.7842, 0.643], ["O", 0.935, 0.5905, 0.8918], ["O", 0.2928, 0.5121, 0.6654], ["La", 0.6681, 0.269, 0.7557], ["O", 0.1517, 0.831, 0.7674], ["N", 0.0746, 0.9868, 0.4747], ["La", 0.4966, 0.2157, 0.6231], ["O", 0.2039, 0.897, 0.8921], ["O", 0.265, 0.9828, 0.5667], ["O", 0.855, 0.8897, 0.5958], ["O", 0.5832, 0.6401, 0.8081], ["O", 0.0905, 0.7295, 0.8372], ["La", 0.1057, 0.1123, 0.9168], ["La", 0.0941, 0.4254, 0.6768], ["La", 0.0161, 0.4453, 0.9316], ["O", 0.4861, 0.3267, 0.7795], ["O", 0.5463, 0.777, 0.6821], ["O", 0.4298, 0.1887, 0.5038], ["La", 0.1006, 0.95, 0.8227]]}, "structure_after_r2scan": {"lattice_angstrom": [[11.361, 0.0, 0.0], [0.0, 11.361, 0.0], [0.0, 0.0, 34.247]], "sites_fractional": [["Ge", 0.0157, 0.9508, 0.4269], ["Ge", 0.2628, 0.266, 0.4096], ["Ge", 0.99, 0.4641, 0.4156], ["Ge", 0.305, 0.7925, 0.4151], ["Ge", 0.4605, 0.9608, 0.4079], ["Ge", 0.7556, 0.259, 0.4195], ["Ge", 0.4541, 0.4848, 0.4258], ["Ge", 0.8024, 0.7495, 0.4228], ["Ge", 0.1244, 0.3699, 0.3687], ["Ge", 0.3758, 0.1236, 0.3709], ["Ge", 0.1389, 0.8712, 0.3726], ["Ge", 0.3802, 0.6265, 0.3735], ["Ge", 0.6171, 0.3835, 0.3778], ["Ge", 0.8846, 0.1125, 0.3803], ["Ge", 0.6405, 0.8661, 0.3782], ["Ge", 0.88, 0.6119, 0.3741], ["Ge", 0.9935, 0.2419, 0.3326], ["Ge", 0.2495, 0.002, 0.3302], ["Ge", 0.003, 0.7468, 0.3336], ["Ge", 0.2508, 0.5042, 0.3319], ["Ge", 0.5042, 0.2533, 0.3331], ["Ge", 0.7531, 0.0007, 0.3349], ["Ge", 0.5086, 0.7505, 0.3331], ["Ge", 0.746, 0.4975, 0.3329], ["Ge", 0.125, 0.125, 0.2903], ["Ge", 0.375, 0.375, 0.2903], ["Ge", 0.125, 0.625, 0.2903], ["Ge", 0.375, 0.875, 0.2903], ["Ge", 0.625, 0.125, 0.2903], ["Ge", 0.875, 0.375, 0.2903], ["Ge", 0.625, 0.625, 0.2903], ["Ge", 0.875, 0.875, 0.2903], ["Ge", 0.0, 0.0, 0.2488], ["Ge", 0.25, 0.25, 0.2488], ["Ge", 0.0, 0.5, 0.2488], ["Ge", 0.25, 0.75, 0.2488], ["Ge", 0.5, 0.0, 0.2488], ["Ge", 0.75, 0.25, 0.2488], ["Ge", 0.5, 0.5, 0.2488], ["Ge", 0.75, 0.75, 0.2488], ["Ge", 0.125, 0.375, 0.2073], ["Ge", 0.375, 0.125, 0.2073], ["Ge", 0.125, 0.875, 0.2073], ["Ge", 0.375, 0.625, 0.2073], ["Ge", 0.625, 0.375, 0.2073], ["Ge", 0.875, 0.125, 0.2073], ["Ge", 0.625, 0.875, 0.2073], ["Ge", 0.875, 0.625, 0.2073], ["Ge", 0.0, 0.25, 0.1659], ["Ge", 0.25, 0.0, 0.1659], ["Ge", 0.0, 0.75, 0.1659], ["Ge", 0.25, 0.5, 0.1659], ["Ge", 0.5, 0.25, 0.1659], ["Ge", 0.75, 0.0, 0.1659], ["Ge", 0.5, 0.75, 0.1659], ["Ge", 0.75, 0.5, 0.1659], ["Ge", 0.125, 0.125, 0.1244], ["Ge", 0.375, 0.375, 0.1244], ["Ge", 0.125, 0.625, 0.1244], ["Ge", 0.375, 0.875, 0.1244], ["Ge", 0.625, 0.125, 0.1244], ["Ge", 0.875, 0.375, 0.1244], ["Ge", 0.625, 0.625, 0.1244], ["Ge", 0.875, 0.875, 0.1244], ["Ge", 0.0076, 0.9954, 0.0847], ["Ge", 0.2465, 0.2585, 0.0825], ["Ge", 0.9986, 0.4994, 0.0827], ["Ge", 0.2544, 0.7465, 0.0826], ["Ge", 0.5053, 0.9981, 0.0804], ["Ge", 0.7544, 0.2438, 0.0832], ["Ge", 0.4932, 0.5033, 0.0811], ["Ge", 0.7393, 0.757, 0.0824], ["Ge", 0.1285, 0.3899, 0.0377], ["Ge", 0.3726, 0.1281, 0.0444], ["Ge", 0.1335, 0.8752, 0.0427], ["Ge", 0.371, 0.6322, 0.0349], ["Ge", 0.6246, 0.3702, 0.0445], ["Ge", 0.8806, 0.1092, 0.0426], ["Ge", 0.6275, 0.875, 0.0319], ["Ge", 0.8673, 0.6284, 0.0455], ["Ge", 0.0383, 0.2127, 0.0061], ["Ge", 0.2474, 0.0153, 0.0012], ["Ge", 0.9905, 0.7583, 0.0066], ["Ge", 0.1974, 0.5634, 0.9895], ["Ge", 0.4965, 0.2488, 0.003], ["Ge", 0.8207, 0.9425, 0.9955], ["Ge", 0.516, 0.7294, 0.9858], ["Ge", 0.7277, 0.5165, 0.005], ["La", 0.7438, 0.0734, 0.5823], ["O", 0.0498, 0.5068, 0.4609], ["Hf", 0.0757, 0.2168, 0.762], ["N", 0.0051, 0.0717, 0.737], ["La", 0.1079, 0.8734, 0.6044], ["La", 0.8151, 0.7765, 0.5443], ["O", 0.8806, 0.3443, 0.7018], ["La", 0.5164, 0.7623, 0.8675], ["N", 0.1764, 0.288, 0.7196], ["O", 0.4482, 0.3368, 0.9637], ["O", 0.9702, 0.255, 0.9597], ["La", 0.1569, 0.2043, 0.5938], ["N", 0.2856, 0.7446, 0.6142], ["O", 0.7858, 0.2427, 0.6277], ["N", 0.1317, 0.2003, 0.5237], ["La", 0.2914, 0.6884, 0.7983], ["O", 0.3355, 0.6266, 0.8679], ["N", 0.2807, 0.7471, 0.464], ["N", 0.7395, 0.5249, 0.5418], ["O", 0.7394, 0.7915, 0.8746], ["O", 0.5933, 0.8979, 0.7649], ["N", 0.4983, 0.5462, 0.4732], ["La", 0.8751, 0.3782, 0.5828], ["O", 0.0152, 0.759, 0.5462], ["La", 0.498, 0.1981, 0.9084], ["O", 0.7105, 0.1132, 0.7185], ["O", 0.8204, 0.883, 0.6984], ["N", 0.6817, 0.9735, 0.516], ["La", 0.5465, 0.4635, 0.8282], ["O", 0.5202, 0.2924, 0.6873], ["La", 0.4916, 0.363, 0.5374], ["La", 0.8876, 0.1243, 0.6792], ["La", 0.8643, 0.4829, 0.7545], ["O", 0.0578, 0.0734, 0.6396], ["O", 0.3774, 0.6015, 0.7396], ["O", 0.9313, 0.8874, 0.8087], ["La", 0.7523, 0.6393, 0.9222], ["O", 0.8066, 0.4537, 0.9631], ["O", 0.4938, 0.0089, 0.4573], ["La", 0.4672, 0.0167, 0.7989], ["O", 0.5821, 0.148, 0.9749], ["N", 0.9429, 0.8124, 0.4342], ["O", 0.874, 0.3672, 0.435], ["O", 0.393, 0.0377, 0.7326], ["La", 0.2131, 0.3625, 0.4962], ["La", 0.2425, 0.2912, 0.8497], ["O", 0.665, 0.4837, 0.7307], ["N", 0.4576, 0.7402, 0.9367], ["O", 0.9733, 0.3308, 0.7908], ["O", 0.6274, 0.7504, 0.583], ["O", 0.0651, 0.3058, 0.8835], ["O", 0.4279, 0.3627, 0.8747], ["N", 0.7408, 0.5777, 0.6316], ["O", 0.7122, 0.2203, 0.9007], ["N", 0.6961, 0.2345, 0.4668], ["La", 0.3091, 0.7126, 0.6827], ["O", 0.3203, 0.3409, 0.5694], ["O", 0.8137, 0.015, 0.9494], ["O", 0.7294, 0.3941, 0.8075], ["N", 0.3454, 0.3767, 0.4361], ["La", 0.6951, 0.4042, 0.6666], ["N", 0.1308, 0.1061, 0.9832], ["O", 0.8835, 0.2035, 0.5498], ["Hf", 0.6274, 0.5699, 0.5854], ["La", 0.5533, 0.9859, 0.6966], ["La", 0.2078, 0.0628, 0.6938], ["La", 0.4381, 0.8667, 0.5893], ["La", 0.7653, 0.2309, 0.9632], ["O", 0.1814, 0.1487, 0.8034], ["O", 0.8062, 0.6776, 0.7712], ["La", 0.7399, 0.0014, 0.8788], ["O", 0.303, 0.1569, 0.6434], ["La", 0.005, 0.7959, 0.7238], ["O", 0.2253, 0.5725, 0.5217], ["O", 0.1411, 0.8487, 0.6757], ["N", 0.2204, 0.507, 0.9407], ["N", 0.5135, 0.9896, 0.8805], ["O", 0.3504, 0.8717, 0.8278], ["N", 0.2884, 0.1345, 0.8898], ["O", 0.5673, 0.4061, 0.6038], ["O", 0.6013, 0.1953, 0.5514], ["N", 0.751, 0.7009, 0.4701], ["O", 0.9306, 0.0821, 0.868], ["La", 0.7209, 0.4994, 0.4772], ["N", 0.6197, 0.6046, 0.9787], ["La", 0.2594, 0.0455, 0.5026], ["La", 0.9615, 0.1629, 0.4906], ["O", 0.6066, 0.5635, 0.886], ["La", 0.8939, 0.7075, 0.8318], ["Hf", 0.5887, 0.1219, 0.4971], ["O", 0.437, 0.8041, 0.5242], ["La", 0.5978, 0.6838, 0.7461], ["N", 0.5692, 0.0134, 0.626], ["Hf", 0.3786, 0.6458, 0.5074], ["La", 0.8495, 0.2599, 0.8423], ["La", 0.7937, 0.9805, 0.7671], ["La", 0.2521, 0.5298, 0.5946], ["O", 0.011, 0.5932, 0.7172], ["O", 0.328, 0.9715, 0.9596], ["N", 0.0728, 0.6614, 0.9735], ["N", 0.0696, 0.4016, 0.6079], ["La", 0.3647, 0.3913, 0.7197], ["O", 0.4499, 0.5711, 0.5571], ["O", 0.1704, 0.2136, 0.4468], ["La", 0.5859, 0.8333, 0.4803], ["N", 0.7033, 0.1184, 0.8102], ["La", 0.4303, 0.5163, 0.9271], ["La", 0.1652, 0.697, 0.8989], ["La", 0.0818, 0.7107, 0.4856], ["Hf", 0.3385, 0.9682, 0.9014], ["La", 0.7261, 0.7845, 0.6458], ["O", 0.9361, 0.5936, 0.8936], ["O", 0.2671, 0.5148, 0.6656], ["La", 0.6389, 0.2657, 0.7573], ["O", 0.1759, 0.8227, 0.7631], ["N", 0.069, 0.9851, 0.4743], ["La", 0.4822, 0.2114, 0.6243], ["O", 0.1718, 0.9061, 0.8907], ["O", 0.2482, 0.9825, 0.5687], ["O", 0.8477, 0.8882, 0.5988], ["O", 0.5158, 0.6573, 0.8073], ["O", 0.1026, 0.7125, 0.8355], ["La", 0.0735, 0.1072, 0.9133], ["La", 0.0707, 0.4314, 0.678], ["La", 0.0164, 0.4432, 0.9321], ["O", 0.456, 0.3287, 0.7812], ["O", 0.5278, 0.7786, 0.6845], ["O", 0.4166, 0.1912, 0.503], ["La", 0.124, 0.9417, 0.8168]]}, "definitions": "The barrier for holes is the channel's valence edge less the insulator's, and that for electrons is the insulator's conduction edge less the channel's. By our own rule, the glass's valence edge passes over one filled level for every 20 anions, which in oxides usually puts it 0.2 to 0.7 eV under the highest, and with nitrogen can put it further. Its conduction edge passes over up to as many empty levels that are spread over fewer than ten atoms.", "notes_on_the_results": {"why_null": "Most of this design's stacks have no gap, so charge can cross their interfaces and pin the line-up. The mean barriers are left null, as are those of each stack with no gap."}, "run_times": ["r²SCAN and HSE06 on the channel's crystal in our DFT code (8 atoms): 44 s on 16 vCPUs (Intel Xeon).", "melt, quench and vibrations of the glass with PET-MAD, 6 runs (94 atoms): 1,644 to 1,760 s each on 4 vCPUs (AMD EPYC).", "r²SCAN relaxation of the glass in our DFT code, 6 runs (94 atoms): 402 to 1,306 s each on 16 vCPUs (AMD EPYC, Intel Xeon).", "levels of the glass in our DFT code, once with HSE06 and twice with dielectric-dependent PBE0, 6 runs (94 atoms): 404 to 981 s each on 16 vCPUs (AMD EPYC, Intel Xeon).", "melt and quench of the insulator on the channel with PET-MAD, 10 runs (217 atoms): 721 to 1,176 s each on 16 vCPUs (AMD EPYC, Intel Xeon).", "r²SCAN relaxation of the stack in our DFT code, 10 runs (217 atoms): 550 to 1,629 s each on 16 vCPUs (AMD EPYC, Intel Xeon)."]}